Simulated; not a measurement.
{"formula": "Sr3ZnPtO6", "space_group": "R-3c", "property": "surface energy and band edges", "of": {"face": "(1 0 -1 1)", "terminations": ["O, with SrZn at 0.25 Å beneath it as cut", "Sr, with O at 0.14 Å beneath it as cut"]}, "method": {"name": "r²SCAN on a slab, with HSE06 for the band edges that are marked so", "program": "dft", "known_error": "In our tests on ten faces, ionisation energies were on average 0.4 eV off in HSE06 and 0.8 in r²SCAN, and up to 1.1 and 1.7 too low (MgO), and seven faces' affinities 0.3 and 0.4 eV off on average, and up to 0.9 and 1.2; the surface energy is untested."}, "notes": ["The band edges are the crystal's own, and leave out the face's states in the gap, which either side may hold.", "The cut breaks 22.3 Sr–O (2.47 to 2.71 Å), 4.5 Zn–O (2.19 Å) and 2.2 Pt–O (2.03 Å) bonds per nm², for the two new faces together.", "The slab's two sides differ, so its energy and stress are their means, and any pair of numbers is in the order of the terminations.", "The slab is bare and stoichiometric. A learned potential (PET-OMat) chose its cut and starting positions, from which r²SCAN relaxed it, with its middle held. A reconstruction may have been missed.", "The values leave out spin–orbit coupling.", "The remaining notes are on the crystal's structure and ground state.", "In our tests on compounds of Rh, Ir, Pd, Pt or Au with oxygen or a halogen, the gap in r²SCAN was typically 30 to 50% narrower than HSE06's, which may itself be too wide."], "caution": "Some of these results are doubtful; see the notes after them.", "values": {"mean_surface_energy_J_per_m2": 1.29, "ionisation_energy_eV": [4.16, 3.89], "electron_affinity_eV": [1.07, 0.79], "ionisation_energy_hse06_eV": [4.91, 4.67], "electron_affinity_hse06_eV": [0.52, 0.27], "filled_surface_states_above_valence_top_eV": 0.4, "empty_surface_states_below_conduction_bottom_eV": 1.75, "mean_tensile_surface_stress_averaged_over_directions_N_per_m": 0.6, "outer_atoms_move_out_from_slab_middle_A": [{"O": -0.03}, {"Sr": -0.23}]}, "structure": {"cell": {"a": 9.602, "c": 11.245}, "sites": [["Sr", "18e", 0.3644, 0, 0.25], ["Zn", "6a", 0, 0, 0.25], ["Pt", "6b", 0, 0, 0], ["O", "36f", 0.0202, 0.1727, 0.3861]], "relaxed_in": "r²SCAN", "starting_structure": "a measured one from the Crystallography Open Database", "slab": {"atoms": 66, "thickness_A": 20.1, "surface_cell": {"a": 6.69, "b": 6.69, "gamma": 91.7}}}, "ground_state": {"method": "r²SCAN", "program": "dft", "energy_above_hull_meV_per_atom": 0, "magnetic_order": "none"}, "notes_on_the_results": {"notes": ["Another cut of this face, which the learned potential puts about as low or lower, wasn't calculated to the end or failed a check."]}, "run_times": {"this_property": ["The learned potential PET-OMat, first guess at the structure, which DFT may not use (22 atoms): 10 s on 4 vCPUs (AMD EPYC).", "The learned potential PET-OMat, screening and relaxations of candidate slabs, 3 runs (at most 128 atoms): from 81 s (1 face) to 6.7 min (12 faces) on 16 vCPUs (AMD EPYC), summing to 11 min.", "r²SCAN relaxation in a fixed cell, 6 runs (cell with vacuum): from 42 s (66 atoms, 6 k-points, 6 steps) to 3.3 min (110 atoms, 12 k-points, 7 steps) on 16 vCPUs (AMD EPYC), summing to 8.6 min.", "r²SCAN single point, 12 runs (cell with vacuum): from 18 s (66 atoms, 4 k-points) to 2.0 min (110 atoms, 15 k-points) on 16 vCPUs (AMD EPYC), summing to 11 min.", "r²SCAN single point, 5 runs (22 atoms): from 14 s (36 k-points) to 45 s (120 k-points) on 4 vCPUs (AMD EPYC), summing to 2.2 min.", "r²SCAN single point with band energies, 3 runs (cell with vacuum): from 1.9 min (110 atoms, 9 k-points, bands at 17 k-points) to 6.2 min (110 atoms, 15 k-points, bands at 14 k-points) on 16 vCPUs, summing to 11 min.", "r²SCAN single point with band energies (22 atoms, 3×3×3 k-mesh, bands at 1 k-point): 9 s on 4 vCPUs (AMD EPYC).", "HSE06 single point with band energies (22 atoms, 3×3×3 k-mesh, bands at 2 k-points): 26 s on 16 vCPUs (AMD EPYC).", "HSE06 single point, 3 runs (cell with vacuum): from 79 s (66 atoms, 4 k-points) to 3.3 min (66 atoms, 6 k-points) on 16 vCPUs (AMD EPYC), summing to 6.3 min.", "Together these used 13 vCPU-hours.", "These runs were for 4 cuts of its faces together."]}}